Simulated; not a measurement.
{"formula": "CaSnI4", "space_group": "P2/m", "property": "relaxed structure and formation energy", "method": {"name": "r²SCAN+rVV10", "program": "our DFT code", "known_error": "On layered crystals in our tests, it missed measured formation enthalpies by 0.08 eV per atom and volumes by 1.9% on average. Its competing phases and elements may have used any of our builds. Put on one zero, their energies agreed within 0.13 meV per atom in nine of ten, but about one magnetic run in fifty ended in another state."}, "notes": ["A learned potential took the relaxation's first steps, and DFT finished it. No distortion of lower symmetry was looked for, except any that an order of spins or orbitals brings, so the crystal may be unstable against one.", "The values with spin–orbit coupling rest on a further run, with no atom moved. All the others leave it out. In our tests on six compounds, our DFT code and VASP differed by 0.01 eV per atom on average in the coupling's effect on the formation energy.", "The hull is built from a list of measured and predicted phases of these elements, in the same method. Most of those were relaxed by a learned potential and then loosely by DFT, which in a few left the potential's cell as it was.", "A label such as I1 counts that element's sites, in the structure's order.", "The formation energy is relative to fcc Ca, grey Sn and solid I₂.", "The gap of a halide in r²SCAN+rVV10 is typically 25 to 35% too narrow, by our tests.", "With spin–orbit coupling a gap in r²SCAN+rVV10 is usually too narrow, so it needn't be nearer the real one than the gap without."], "structure": {"cell": {"a": 6.968, "b": 4.469, "c": 7.818, "beta": 90.4}, "sites": [["Ca", "1a", 0, 0, 0], ["Sn", "1f", 0, 0.5, 0.5], ["I", "2m", 0.2601, 0, 0.3282], ["I", "2n", 0.2559, 0.5, 0.8382]], "relaxed_in": "r²SCAN+rVV10", "before_relaxation": {"source": "a calculated one from the Alexandria database", "space_group": "P2/m", "cell": {"a": 7.589, "b": 4.551, "c": 7.956, "beta": 90.44}, "sites": [["Ca", "1a", 0, 0, 0], ["Sn", "1f", 0, 0.5, 0.5], ["I", "2m", 0.2376, 0, 0.3275], ["I", "2n", 0.234, 0.5, 0.8389]]}}, "values": {"formation_energy_eV_per_atom": -1.186, "energy_above_hull_meV_per_atom": 0, "cohesive_energy_eV_per_atom": 3.1, "band_gap_eV": 2.64, "gap_is_direct": false, "least_direct_gap_eV": 2.75, "density_g_per_cm3": 4.54, "volume_Å3_per_atom": 40.58, "magnetic_order": "none", "formation_energy_with_spin_orbit_eV_per_atom": -1.166, "band_gap_with_spin_orbit_eV": 2.47, "least_direct_gap_with_spin_orbit_eV": 2.58, "dimensions_of_bonding": 2, "is_polar": false, "nearest_neighbours_Å": {"Ca–I": 3.13, "Sn–I": 3.18}, "neighbours": {"Ca": "6 I at 3.13 Å [CaI₆ octahedron]", "Sn": "6 I at 3.18 Å [SnI₆ octahedron]", "I1": "1 Ca at 3.13 Å and 2 Sn at 3.18 Å", "I2": "2 Ca at 3.13 Å and 1 Sn at 3.18 Å"}, "lowest_mixture_of_other_formulas": [{"formula": "CaSn2I6", "space_group": "C2/m", "share_of_atoms": 0.5, "formation_energy_eV_per_atom": -0.965, "structure_is_from": "Alexandria"}, {"formula": "Ca2SnI6", "space_group": "P-31m", "share_of_atoms": 0.5, "formation_energy_eV_per_atom": -1.408, "structure_is_from": "Alexandria"}], "energy_above_that_mixture_meV_per_atom": 0}, "notes_on_the_results": {"notes": ["Through its 6 I, Ca shares edges with 2 Ca and 4 Sn. Through its 6 I, Sn shares edges with 4 Ca and 2 Sn.", "The strongest bonds, judged by their lengths, form layers, and the shortest contact between those is I–I at 4.23 Å.", "Another structure of this formula, one from OQMD in space group C2/m, is level with the crystal, and has nearly the same volume.", "No moments survive from a start with parallel spins.", "The band gap is indirect, from the zone-boundary point k = (0, 0, 0.5) to a point near k = (0.07, 0, 0). The least direct gap lies at the zone-boundary point k = (0, 0, 0.5). Here k is in the reciprocal axes of the conventional cell."]}, "run_times": {"relaxation_and_ground_state": ["The learned potential PET-MAD, first guess at the structure, which DFT may not use (6 atoms): 9 s on 4 vCPUs (AMD EPYC).", "Our DFT code, r²SCAN+rVV10 single point, 2 runs (6 atoms): 6 s (24 k-points) and 17 s (48 k-points, spin-polarised) on 4 vCPUs (Intel Xeon).", "Our DFT code, r²SCAN+rVV10 relaxation (6 atoms, 48 k-points, 6 steps): 23 s on 4 vCPUs (Intel Xeon).", "Our DFT code, r²SCAN+rVV10 relaxation (6 atoms, 168 k-points, 2 steps): 18 s on 16 vCPUs (Intel Xeon).", "Our DFT code, r²SCAN+rVV10 single point with band energies (6 atoms, 48 k-points, bands at 94 k-points): 9 s on 16 vCPUs (Intel Xeon).", "Our DFT code, r²SCAN+rVV10 single point with band energies, 2 runs (6 atoms, 48 k-points): 12 s (bands at 10 k-points) and 22 s (bands at 58 k-points) on 4 vCPUs (Intel Xeon).", "Our DFT code, r²SCAN+rVV10+SOC single point with band energies, 2 runs (6 atoms, 24 k-points): 10 s (bands at 13 k-points) and 10 s (with a search for the band edges over many further k-points) on 16 vCPUs (Intel Xeon).", "Together these used 18 vCPU-minutes."]}}